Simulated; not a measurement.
{"formula": "Y2Ag2Au", "space_group": "I4/mmm", "property": "electric field gradients and quadrupole couplings", "method": {"name": "r²SCAN", "program": "dft", "known_error": "These runs use's own PAW data, which differ from the ground state's."}, "notes": ["The gradients are for atoms at rest. Vzz is the tensor's principal value of largest size. A coupling is the size of eQVzz/h, for the isotope's tabulated quadrupole moment Q (Stone, IAEA, INDC(NDS)-0833, 2021).", "Spin–orbit coupling is left out, which can move the gradients at and beside Au. In our tests it moved some heavy elements' by next to nothing, and Bi's in Bi₂Se₃ by over half."], "caution": "Some of these results are doubtful; see the notes after them.", "structure": {"cell": {"a": 3.642, "c": 16.557}, "sites": [["Y", "4e", 0, 0, 0.3951], ["Ag", "4e", 0, 0, 0.2092], ["Au", "2a", 0, 0, 0]], "relaxed_in": "r²SCAN", "starting_structure": "a calculated one from the Alexandria database"}, "values": {"sites": {"Y": {"Vzz_1e21_V_per_m2": 0.91, "asymmetry": 0.0}, "Ag": {"Vzz_1e21_V_per_m2": 1.87, "asymmetry": 0.0}, "Au": {"Vzz_1e21_V_per_m2": -7.12, "asymmetry": 0.0, "Vzz_axis": "along c (towards a neighbouring Ag)", "isotope": "197Au", "quadrupole_coupling_size_MHz": 94.2, "highest_NQR_line_MHz": 47.1}}}, "ground_state": {"method": "r²SCAN", "program": "dft", "energy_above_hull_meV_per_atom": 35, "magnetic_order": "none"}, "notes_on_the_results": {"notes": ["By Löwdin's projections in the DFT code, Au's d orbitals hold 9.59 electrons, and dxy + dx²−y² − (dxz + dyz)/2 − dz² is 0.00, with z along the axis of Vzz. These counts move charge from anions to cations, so they compare only between sites with like neighbours, and to about 0.03 electron. A positive imbalance makes Vzz more positive, but uneven p orbitals, which aren't counted, often outweigh it.", "The gradient at Au is less sure than the known error says. Those of linear gold(I) were 11 to 38% too small, and those of square-planar gold(III) up to 1.9 mm/s off, most of all where the measured one is near zero.", "At Y and Ag, a coarser mesh of k-points may change the gradient by up to a quarter, or by 0.04 × 10²¹ V/m² where it is small."]}, "run_times": {"this_property": ["r²SCAN single point with electric field gradients (5 atoms, 3,888 k-points): 80 s on 4 vCPUs (Intel Xeon).", "r²SCAN single point with electric field gradients on a coarser k-mesh as a check (5 atoms, 1,944 k-points): 16 s on 4 vCPUs (Intel Xeon).", "r²SCAN single point (5 atoms, 800 k-points): 13 s on 4 vCPUs (AMD EPYC).", "Together these used 7.3 vCPU-minutes."]}}